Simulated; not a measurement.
{"formula": "La4PdAl", "space_group": "P2_1/m", "property": "plasma frequency and Fermi velocity", "method": {"name": "r²SCAN", "program": "The DFT code and BoltzTraP2 26.3.1", "known_error": "In our tests on 28 metals, its plasma frequencies missed the measured ones by 13% in the median and were mostly too high, most of all in the magnets Fe and FeSn, at 1.7 and 2.6 times the measured."}, "notes": ["BoltzTraP2 interpolated the bands from 1255 irreducible k-points. The sums over the Fermi surface are at 300 K, without spin–orbit coupling. The plasma frequency is Drude's, unscreened. All electrons are taken to have one mean free path λ, which isn't calculated. Correlations that make electrons heavier are left out."], "structure": {"cell": {"a": 5.441, "b": 7.356, "c": 8.929, "beta": 97.77}, "sites": [["La", "2e", 0.1765, 0.25, 0.05], ["La", "2e", 0.7816, 0.25, 0.6194], ["La", "4f", 0.3159, 0.522, 0.7249], ["Pd", "2e", 0.6745, 0.25, 0.9406], ["Al", "2e", 0.233, 0.25, 0.4154]], "relaxed_in": "r²SCAN", "starting_structure": "a calculated one from the Alexandria database"}, "values": {"plasma_frequency_eV": 2.43, "rms_fermi_velocity_1e5_m_per_s": 2.54, "resistivity_times_mean_free_path_1e-16_ohm_m2": 23.5, "lowest_plasma_frequency_eV": 2.19, "highest_plasma_frequency_eV": 2.63, "resistivity_times_mean_free_path_along_best_axis_1e-16_ohm_m2": 21.8, "resistivity_times_mean_free_path_along_worst_axis_1e-16_ohm_m2": 26.7}, "ground_state": {"method": "r²SCAN", "program": "dft", "energy_above_hull_meV_per_atom": 53, "magnetic_order": "none"}, "notes_on_the_results": {"notes": ["The plasma frequency is 2.63 eV normal to the bc plane, 2.45 along b and 2.19 along c, with a root mean square of 2.43. On their own k-mesh, these sums have 1.03 states per eV and atom at the Fermi level.", "The resistivity times λ is 21.8 × 10⁻¹⁶ Ω m² normal to the bc plane, 22.5 along b and 26.7 along c, with a harmonic mean of 23.5."]}, "run_times": {"this_property": ["r²SCAN single point with band energies, 7 runs (12 atoms, 126 k-points): from 19 s (bands at 73 k-points) to 72 s (bands at 1,255 k-points) on 16 vCPUs (AMD EPYC), summing to 4.2 min.", "BoltzTraP2, band interpolation and Boltzmann transport, 4 runs (12 atoms): from 3 s (9 bands, 73 irreducible k-points) to 8 s (10 bands, 1,255 irreducible k-points) on 4 vCPUs (AMD EPYC), summing to 17 s.", "Together these used 69 vCPU-minutes."]}}